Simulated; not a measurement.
{"formula": "LaIrIn5", "space_group": "P4/mmm", "property": "plasma frequency and Fermi velocity", "method": {"name": "r²SCAN", "program": "The DFT code and BoltzTraP2 26.3.1", "known_error": "In our tests on 28 metals, its plasma frequencies missed the measured ones by 13% in the median and were mostly too high, most of all in the magnets Fe and FeSn, at 1.7 and 2.6 times the measured."}, "notes": ["BoltzTraP2 interpolated the bands from 300 irreducible k-points. The sums over the Fermi surface are at 300 K, without spin–orbit coupling. The plasma frequency is Drude's, unscreened. All electrons are taken to have one mean free path λ, which isn't calculated. Correlations that make electrons heavier are left out."], "structure": {"cell": {"a": 4.716, "c": 7.621}, "sites": [["La", "1a", 0, 0, 0], ["Ir", "1b", 0, 0, 0.5], ["In", "1c", 0.5, 0.5, 0], ["In", "4i", 0, 0.5, 0.3076]], "relaxed_in": "r²SCAN", "starting_structure": "a calculated one from the Materials Project"}, "values": {"plasma_frequency_eV": 4.73, "rms_fermi_velocity_1e5_m_per_s": 7.96, "resistivity_times_mean_free_path_1e-16_ohm_m2": 18.1, "lowest_plasma_frequency_eV": 4.0, "highest_plasma_frequency_eV": 5.06, "resistivity_times_mean_free_path_along_best_axis_1e-16_ohm_m2": 15.9, "resistivity_times_mean_free_path_along_worst_axis_1e-16_ohm_m2": 25.2}, "ground_state": {"method": "r²SCAN", "program": "dft", "energy_above_hull_meV_per_atom": 0, "magnetic_order": "none"}, "notes_on_the_results": {"notes": ["The plasma frequency is 5.06 eV in the ab plane and 4.00 along c, with a root mean square of 4.73.", "The resistivity times λ is 15.9 × 10⁻¹⁶ Ω m² in the ab plane and 25.2 along c, with a harmonic mean of 18.1."]}, "run_times": {"this_property": ["r²SCAN single point with band energies, 2 runs (7 atoms, 294 k-points): 7 s (bands at 54 k-points) and 10 s (bands at 126 k-points) on 4 vCPUs (AMD EPYC).", "r²SCAN single point with band energies, 3 runs (7 atoms, 294 k-points): from 10 s (bands at 320 k-points) to 15 s (bands at 300 k-points) on 16 vCPUs, summing to 38 s.", "BoltzTraP2, band interpolation and Boltzmann transport, 3 runs (7 atoms): from 3 s (3 bands, 54 irreducible k-points) to 5 s (4 bands, 300 irreducible k-points) on 4 vCPUs (AMD EPYC), summing to 12 s.", "Together these used 12 vCPU-minutes."]}}